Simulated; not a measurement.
{"formula": "Sc5PdGa2", "space_group": "I4/mcm", "property": "electric field gradients and quadrupole couplings", "method": {"name": "r²SCAN", "program": "our DFT code", "known_error": "In our tests on 74 crystals, 83 quadrupole couplings of various elements lay typically 10% from the measured ones, and within 25% four times in five, though small ones can be far off."}, "notes": ["The gradients are for atoms at rest. Vzz is the tensor's principal value of largest size. A coupling is the size of eQVzz/h, for the isotope's tabulated quadrupole moment Q (Stone, IAEA, INDC(NDS)-0833, 2021). A site's number counts its element's sites in the structure's order.", "The gradient at Pd is what is left of large parts that cancel. In our repeats of gradients over 0.3 × 10²¹ V/m² that passed our other checks, our DFT code's and VASP's sizes differed by over a quarter at 3 of 36 sites of Pd and 12 of 55 of Pt."], "caution": "Some of these results are doubtful; see the notes after them.", "values": {"sites": {"Sc1": {"Vzz_1e21_V_per_m2": 4.47, "asymmetry": 0.0, "isotope": "45Sc", "quadrupole_coupling_size_MHz": 23.8, "highest_NQR_line_MHz": 5.09}, "Sc2": {"Vzz_1e21_V_per_m2": 0.8, "asymmetry": 0.92, "isotope": "45Sc", "quadrupole_coupling_size_MHz": 4.28, "highest_NQR_line_MHz": 0.833}, "Pd": {"Vzz_1e21_V_per_m2": -3.34, "asymmetry": 0.0, "isotope": "105Pd", "quadrupole_coupling_size_MHz": 53.3, "highest_NQR_line_MHz": 16.0}, "Ga": {"Vzz_1e21_V_per_m2": -3.64, "asymmetry": 0.97, "Vzz_axis": "at right angles to c", "isotope": "69Ga", "quadrupole_coupling_size_MHz": 15.0, "highest_NQR_line_MHz": 8.62}}}, "structure": {"cell": {"a": 7, "c": 13.457}, "sites": [["Sc", "4c", 0, 0, 0], ["Sc", "16l", 0.1703, 0.6703, 0.148], ["Pd", "4a", 0, 0, 0.25], ["Ga", "8h", 0.374, 0.874, 0]], "relaxed_in": "r²SCAN", "starting_structure": "a calculated one from the Alexandria database"}, "ground_state": {"method": "r²SCAN", "program": "our DFT code", "energy_above_hull_meV_per_atom": 62, "magnetic_order": "none"}, "notes_on_the_results": {"notes": ["By Löwdin's projections, Ga's p orbital along the axis of Vzz holds 1.04 electrons, and the two across it 0.96 each on average. These counts move charge from anions to cations, so they compare only between sites with like neighbours, and to about 0.03 electron. In our tests an imbalance of under 0.2 electron followed the gradient poorly.", "At Sc1, Sc2 and Pd, a coarser mesh of k-points may change the gradient by up to a quarter, or by 0.04 × 10²¹ V/m² where it is small.", "Where the asymmetry is near 1, Vzz's sign and axis say little."]}, "run_times": {"this_property": ["Our DFT code, r²SCAN single point with electric field gradients (16 atoms, 600 k-points): 13 s on 16 vCPUs (AMD EPYC).", "Our DFT code, r²SCAN single point with electric field gradients (16 atoms, 245 k-points): 66 s on 4 vCPUs (Intel Xeon).", "Our DFT code, r²SCAN single point (16 atoms, 245 k-points): 53 s on 4 vCPUs (Intel Xeon).", "Together these used 11 vCPU-minutes."]}}